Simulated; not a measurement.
{"formula": "SbNSe", "space_group": "P2_1/c", "property": "refractive index and optical absorption", "method": {"name": "r²SCAN+rVV10 by independent particles, moved to HSE06's gap, without excitons, local fields, phonons or spin–orbit coupling", "program": "dft", "known_error": "In our tests on 54 crystals with direct gaps over 1.2 eV, it missed the refractive index measured below the gap by 3% on average, while Abbe numbers were about a quarter too high, and absorption near the edge was often only half the measured."}, "notes": ["Local fields would lower the index and the absorption most for light polarised perpendicular to its layers. In our tests on four layered semiconductors, that index less the one within the layers was 0.2 to 0.6 too high, so a large birefringence may be half the real one, and a small one many times too small or of the wrong sign. If p, d or f levels of Sb form a band edge, spin–orbit coupling mixes them, which can brighten a weak or forbidden transition, though not one that parity forbids, and can shrink the spread between polarisations.", "The onsets share the error of HSE06's gap. In our tests on 150 semiconductors to which it gave 1 to 4 eV, HSE06 missed the measured gap by 0.3 eV on average, and was up to about 1 eV too narrow in ionic ones.", "Coordinates of k are in the reciprocal axes of the conventional cell.", "The remaining notes are on the crystal's structure and ground state.", "The gap in r²SCAN+rVV10 is typically 20 to 30% too narrow, by our tests.", "With spin–orbit coupling a gap in r²SCAN+rVV10 is usually too narrow, so it needn't be nearer the real one than the gap without."], "structure": {"cell": {"a": 8.624, "b": 5.046, "c": 8.933, "beta": 98.01}, "sites": [["Sb", "4e", 0.0934, 0.1711, 0.4165], ["N", "4e", 0.4947, 0.1062, 0.0108], ["Se", "4e", 0.171, 0.6919, 0.7288]], "relaxed_in": "r²SCAN+rVV10", "starting_structure": "a calculated one from the Open Quantum Materials Database"}, "values": {"refractive_index_at_long_wavelengths": 2.5, "electronic_permittivity": 6.26, "refractive_index_at_589_nm": 2.99, "refractive_index_at_589_nm_by_polarisation": {"nearly perpendicular to the bc plane": 2.36, "along b": 3.24, "at 3° from c": 3.28}, "birefringence_at_long_wavelengths": 0.425, "birefringence_at_589_nm": 0.911, "abbe_number": null, "onset_of_direct_absorption_at_1_per_μm_eV": 2.18, "onset_above_band_gap_eV": 0.41, "onset_of_direct_absorption_at_10_per_μm_eV": 2.42, "direct_absorption_at_589_nm_per_μm": 0, "efficiency_of_an_ideal_solar_cell_0.5_μm_thick_by_direct_absorption_percent": 14.3}, "ground_state": {"method": "r²SCAN+rVV10", "program": "dft", "energy_above_hull_meV_per_atom": 90, "magnetic_order": "none"}, "notes_on_the_results": {"notes": ["Every transition is moved up by 0.42 eV, which makes the least direct gap 2.17 eV, as in HSE06. The band gap in HSE06 is 1.77 eV, and without phonons nothing is absorbed between the two.", "The transition across r²SCAN+rVV10's least direct gap, at a point near k = (0.5, 0.26, 0), is weak: its Kane energy 2|p|²/m is 0.20 eV, as a mean over polarisations. The first transition at that point whose mean Kane energy is 1 eV or more lies 1.08 eV higher.", "Some polarisation reaches 1 per μm at 2.17 eV, and at 2.88 eV all of them do, a spread of 0.71 eV. The first polarisation lies perpendicular to the ab plane and the last nearly perpendicular to the bc plane, 79° apart.", "Up to 9 eV, the mean ε₂, smoothed by 0.1 eV, has 5 peaks, of which the lowest in energy and the most prominent are 5.3 at 2.6 eV, 5.8 at 3.1 eV, 9.2 at 4.2 eV and 7.5 at 5.2 eV.", "The mean index rises by 0.5103 from 656 to 486 nm, for an Abbe number of 3.9, which doesn't count, since the crystal absorbs at or near those wavelengths.", "Sunlight (AM1.5G) offers 20.3 mA/cm² above the band gap of 1.77 eV, of which a film 500 nm thick on a mirror, with no reflection at its front, absorbs 10.7 by direct transitions. With only the radiative loss of a perfect absorber with that gap, a film's efficiency would be 14.3%. With so indirect a gap a real film also absorbs with a phonon's help, as silicon does, and could be far more efficient.", "Spin–orbit coupling, which is left out, narrows the band gap by 0.11 eV, but hardly changes the least direct one."]}, "run_times": {"this_property": ["HSE06 single point with band energies (12 atoms, 48 k-points, bands at 6 k-points): 20 s on 32 vCPUs (AMD EPYC).", "r²SCAN+rVV10 single point with independent-particle optics (12 atoms, 54 k-points, 139 bands, k·p interpolation between the k-points): 96 s on 4 vCPUs (AMD EPYC).", "r²SCAN+rVV10 single point with independent-particle optics (12 atoms, 54 k-points, 1 k-point for the optics, 24 empty bands): 43 s on 4 vCPUs (AMD EPYC).", "Together these used 20 vCPU-minutes."]}}